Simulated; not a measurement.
{"formula": "Ag2SnTe2Se", "space_group": "Cmc2_1", "property": "Seebeck coefficient against doping and temperature", "of": {"carriers": "electrons"}, "method": {"name": "Boltzmann equation at a constant relaxation time, on r²SCAN's bands with spin–orbit coupling and without rVV10", "program": "The DFT code and BoltzTraP2 26.3.1", "known_error": "In our tests on six undoped semimetals at 300 K, it had the wrong sign in four, and missed the measured coefficients by 9 to 177 μV/K. In later tests with the DFT code on ScAs and WSi₂, whose bands overlap by over 1 eV, it had the right signs, and missed their small coefficients by up to 7 μV/K. In our tests on 18 doped crystals with gaps under 1 eV in r²SCAN, it missed 76 measured coefficients by 24 μV/K in the median, and nine in ten by under 100."}, "notes": ["BoltzTraP2 interpolated the bands from 187 k-points that symmetry leaves distinct, and misses further points near the edges by about 2 meV.", "The undoped values hang on the gap, and the coefficient above all on the assumption that electrons and holes have the same relaxation time.", "Each mass is that of one parabolic band with as many electrons and the same conductivity or Seebeck coefficient. Those are of the electrons alone, and count the undoped crystal's own among them.", "The values without an axis are for grains of all orientations side by side.", "While one sign of carrier conducts, the coefficient depends on how the relaxation time changes with energy, and not on its length. The second set of values has scattering in proportion to the density of states, which in doped crystals missed measurements by more, nearly always falling short, and sometimes had the wrong sign.", "Doping only moves the Fermi level in the static crystal's bands, which is crude at 10²¹ per cm³. Phonon drag and polarons are left out, and whether the crystal can be so doped or so heated isn't calculated.", "The remaining notes are on the crystal's structure and ground state.", "The ground state's two gaps alone don't show whether spin–orbit coupling has inverted the bands.", "r²SCAN+rVV10 puts Cu's and Ag's filled d levels too high, so such a compound's gap is typically 0.6 to 1.1 eV too narrow, and can close."], "caution": "Some of these results are doubtful; see the notes after them.", "values": {"net_doping_per_cm3": [1e+18, 1e+19, 1e+20, 1e+21], "seebeck_coefficient_microvolt_per_K": {"300 K": [-145, -60, -65, null], "600 K": [-104, -119, -108, null], "900 K": [-82, -105, -142, -72]}, "seebeck_coefficient_with_scattering_by_density_of_states_microvolt_per_K": {"300 K": [-106, -8, 85, null], "600 K": [-78, -36, 53, null], "900 K": [-64, -53, 16, 123]}, "seebeck_coefficient_by_axis_microvolt_per_K": {"a": {"300 K": [-167, -64, -71, null], "600 K": [-152, -135, -115, null], "900 K": [-159, -165, -155, -73]}, "b": {"300 K": [-145, -60, -73, null], "600 K": [-92, -119, -123, null], "900 K": [-73, -101, -157, -83]}, "c": {"300 K": [-138, -59, -57, null], "600 K": [-93, -112, -95, null], "900 K": [-57, -82, -125, -61]}}, "conductivity_over_relaxation_time_1e18_per_ohm_m_s": {"300 K": [0.36, 2.1, 8.2, null], "600 K": [1.1, 1.9, 6.8, null], "900 K": [2.2, 2.4, 5.2, 19]}, "conductivity_over_relaxation_time_by_axis_1e18_per_ohm_m_s": {"a": {"300 K": [0.2, 1.3, 5.6, null], "600 K": [0.65, 1.2, 4.6, null], "900 K": [1.3, 1.4, 3.5, 14]}, "b": {"300 K": [0.32, 1.9, 7.4, null], "600 K": [1.0, 1.7, 6.3, null], "900 K": [2.1, 2.3, 5.1, 22]}, "c": {"300 K": [0.58, 3.1, 12, null], "600 K": [1.7, 2.7, 9.3, null], "900 K": [3.2, 3.5, 7.1, 22]}}, "undoped_seebeck_coefficient_microvolt_per_K": {"300 K": -136, "600 K": -98, "900 K": -79}, "undoped_seebeck_coefficient_with_scattering_by_density_of_states_microvolt_per_K": {"300 K": -166, "600 K": -83, "900 K": -65}, "undoped_seebeck_coefficient_by_axis_microvolt_per_K": {"a": {"300 K": -200, "600 K": -152, "900 K": -158}, "b": {"300 K": -117, "600 K": -83, "900 K": -70}, "c": {"300 K": -126, "600 K": -86, "900 K": -54}}, "undoped_conductivity_over_relaxation_time_1e18_per_ohm_m_s": {"300 K": 0.19, "600 K": 1.1, "900 K": 2.2}, "undoped_conductivity_over_relaxation_time_by_axis_1e18_per_ohm_m_s": {"a": {"300 K": 0.093, "600 K": 0.6, "900 K": 1.2}, "b": {"300 K": 0.17, "600 K": 0.97, "900 K": 2.1}, "c": {"300 K": 0.3, "600 K": 1.6, "900 K": 3.2}}, "undoped_carriers_of_each_sign_per_cm3": {"300 K": 5.2e+17, "600 K": 4.7e+18, "900 K": 2e+19}, "fermi_level_above_the_conduction_band_bottom_eV": {"300 K": [0.03, 0.17, 0.38, null], "600 K": [0.07, 0.14, 0.32, null], "900 K": [0.1, 0.12, 0.24, 0.48]}, "conductivity_mass_in_electron_masses": {"300 K": [0.092, 0.13, 0.34, null], "600 K": [0.14, 0.17, 0.42, null], "900 K": [0.33, 0.35, 0.56, 1.5]}, "seebeck_mass_in_electron_masses": {"300 K": [0.074, 0.095, 0.48, null], "600 K": [0.11, 0.13, 0.43, null], "900 K": [0.24, 0.26, 0.45, 0.83]}, "highest_power_factor_over_relaxation_time_1e10_W_per_m_K2_s": {"300 K": 6.1, "600 K": 12, "900 K": 15}, "doping_at_that_power_factor_per_cm3": {"300 K": 3e+20, "600 K": 4e+20, "900 K": 4e+20}, "seebeck_coefficient_at_that_power_factor_microvolt_per_K": {"300 K": -62, "600 K": -94, "900 K": -116}, "with_a_coefficient_of_at_least_100_microvolt_per_K": {"highest_power_factor_over_relaxation_time_1e10_W_per_m_K2_s": {"300 K": 0.86, "600 K": 12}, "doping_at_that_power_factor_per_cm3": {"300 K": 2e+18, "600 K": 3e+20}, "seebeck_coefficient_at_that_power_factor_microvolt_per_K": {"300 K": -111, "600 K": -100}}, "gap_of_these_bands_eV": 0.09}, "structure": {"cell": {"a": 13.449, "b": 7.629, "c": 7.246}, "sites": [["Ag", "8b", 0.1559, 0.1683, 0], ["Sn", "4a", 0, 0.3402, 0.494], ["Te", "8b", 0.1681, 0.1746, 0.379], ["Se", "4a", 0, 0.3385, 0.8631]], "relaxed_in": "r²SCAN+rVV10", "starting_structure": "a calculated one from the Alexandria database"}, "ground_state": {"method": "r²SCAN+rVV10", "program": "dft", "energy_above_hull_meV_per_atom": 58, "magnetic_order": "none"}, "notes_on_the_results": {"notes": ["The undoped crystal's own electrons and holes change the coefficient by 10 μV/K or more up to 10¹⁸ per cm³ at 300 K, up to 10¹⁹ at 600 K and up to 10¹⁹ at 900 K, and the second set's often at heavier doping and lower temperature too. Those values hang on the gap, and on giving electrons and holes the same relaxation time. r²SCAN usually makes a gap too narrow. HSE06 gives these bands a gap of 0.37 eV.", "The bands have a gap of 0.09 eV, against a gap of 0.18 eV without spin–orbit coupling. A narrow gap or an overlap can change much with the method, and these results with it.", "Within 0.3 eV of their bottom, the conduction bands have minima at a point near k = (0.02, 0.02, 0) (one valley, in one spin–orbit branch). Here k is in the reciprocal axes of the conventional cell. Valleys with a barrier of under 15 meV between them count as one. Where the coupling parts the spins, a valley that is named for a point may lie beside it.", "A null Seebeck coefficient at one doping is where the Fermi level would lie over 0.5 eV beyond the gap, which wasn't calculated.", "The highest power factor is sought among the dopings of 10¹⁷ to 10²¹ per cm³ that give the coefficient the carriers' own sign, and leave the Fermi level within 0.5 eV of the gap. At 300 and 600 K its coefficient is under 100 μV/K in size, so the carriers' own conduction of heat would leave a poor thermoelectric."]}, "run_times": {"this_property": ["r²SCAN single point, 2 runs (12 atoms): 32 s (36 k-points) and 43 s (5×5×5 k-mesh) on 4 vCPUs (Intel Xeon).", "r²SCAN single point with band energies, 2 runs (12 atoms, 72 k-points): 37 s (bands at 11 k-points) and 3.5 min (bands at 76 k-points) on 4 vCPUs.", "r²SCAN+SOC single point with band energies, 4 runs (12 atoms, 72 k-points): from 46 s (bands at 27 k-points) to 82 s (bands at 98 k-points) on 16 vCPUs (AMD EPYC), summing to 4.0 min.", "BoltzTraP2, band interpolation and Boltzmann transport (12 atoms, 14 bands, 187 irreducible k-points): 11 s on 4 vCPUs (AMD EPYC).", "BoltzTraP2, band interpolation and search for valleys (12 atoms, 14 bands, 187 irreducible k-points): 9 s on 4 vCPUs (AMD EPYC).", "Together these used 88 vCPU-minutes."]}}